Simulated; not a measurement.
{"formula": "FeNiSb6", "space_group": "C2/m", "property": "Mössbauer parameters", "of": {"nucleus": "121Sb"}, "method": {"name": "r²SCAN", "program": "dft", "known_error": "In our tests its isomer shifts missed 16 measured ones by 0.5 mm/s on average, and its quadrupole couplings missed 83 measured ones of various elements, three of them Sb's, by 10% in the median."}, "notes": ["The parameters are for atoms at rest. Velocities are for the γ ray of 37.13 keV. The coupling is eQVzz, for the ground level's tabulated quadrupole moment Q of −543 mb (Stone, IAEA, INDC(NDS)-0833, 2021). A site's number counts its element's sites in the structure's order.", "The isomer shift is against InSb, from the density at the nucleus by a straight line that is fitted to the measured shifts of 16 sites. In our tests that line put InSb itself at +0.47 mm/s, and not at zero. How well it ranks similar crystals hasn't been tested.", "Spin–orbit coupling is left out, which can move the gradients at and beside Sb. In our tests it moved some heavy elements' by next to nothing, and Bi's in Bi₂Se₃ by over half."], "caution": "The crystal's structure or ground state is in some doubt; see the notes after the results.", "values": {"sites": {"Sb1": {"isomer_shift_mm_per_s": -1.08, "quadrupole_coupling_mm_per_s": 1.94, "Vzz_1e21_V_per_m2": -4.42, "asymmetry": 0.68, "Vzz_axis": "along b"}, "Sb2": {"isomer_shift_mm_per_s": -0.61, "quadrupole_coupling_mm_per_s": 12.3, "Vzz_1e21_V_per_m2": -28.1, "asymmetry": 0.58, "Vzz_axis": "along b"}, "Sb3": {"isomer_shift_mm_per_s": -0.78, "quadrupole_coupling_mm_per_s": 8.29, "Vzz_1e21_V_per_m2": -18.9, "asymmetry": 0.37, "Vzz_axis": "towards a neighbouring Fe"}, "Sb4": {"isomer_shift_mm_per_s": -0.76, "quadrupole_coupling_mm_per_s": 8.08, "Vzz_1e21_V_per_m2": -18.4, "asymmetry": 0.41, "Vzz_axis": "towards a neighbouring Fe"}}, "mean_isomer_shift_mm_per_s": -0.8}, "structure": {"cell": {"a": 12.836, "b": 9.1, "c": 9.095, "beta": 134.85}, "sites": [["Fe", "4e", 0.25, 0.25, 0], ["Ni", "4f", 0.25, 0.25, 0.5], ["Sb", "4i", 0.1595, 0, 0.5027], ["Sb", "4i", 0.1725, 0, 0.8323], ["Sb", "8j", 0.0038, 0.3416, 0.6689], ["Sb", "8j", 0.1581, 0.1651, 0.1549]], "relaxed_in": "r²SCAN", "starting_structure": "a calculated one from the Materials Project"}, "ground_state": {"method": "r²SCAN", "program": "dft", "energy_above_hull_meV_per_atom": 0, "magnetic_order": "none"}, "notes_on_the_results": {"notes": ["By Löwdin's projections, Sb2's valence shell holds 1.70 s and 3.29 p electrons, of which the p orbital along the axis of Vzz holds 1.24 electrons, and the two across it 1.02 each on average; Sb3's valence shell holds 1.72 s and 3.31 p electrons, of which the p orbital along the axis of Vzz holds 1.20 electrons, and the two across it 1.05 each on average; Sb4's valence shell holds 1.72 s and 3.31 p electrons, of which the p orbital along the axis of Vzz holds 1.20 electrons, and the two across it 1.05 each on average. These counts move charge from anions to cations, so they compare only between sites with like neighbours, and to about 0.03 electron. In our tests such counts followed large changes of a gradient, but not always those of about 10%. In a few test crystals an s electron was worth about −19 mm/s of shift, and a p electron +1.", "The remaining notes are on the crystal's structure and ground state.", "The ground state's bands, in r²SCAN, touch or overlap only slightly, and that functional can close a real gap."]}, "run_times": {"this_property": ["r²SCAN single point with electric field gradients, 2 runs (16 atoms): 28 s (256 k-points) and 40 s (500 k-points) on 16 vCPUs (AMD EPYC).", "r²SCAN single point (16 atoms, 256 k-points): 40 s on 16 vCPUs (AMD EPYC).", "Together these used 29 vCPU-minutes."]}}